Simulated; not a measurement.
{"formula": "ZrCo6Al5", "space_group": "Cmmm", "property": "Bader charges", "method": {"name": "r²SCAN, with Bader's analysis of the density", "program": "our DFT code", "known_error": "In our tests on over 100 crystals, our DFT code's and VASP's mean charges of an element differed by 0.01 e in the median, and by about 0.3 e at most, in perchlorates, where our DFT code's match a calculation with all the electrons."}, "notes": ["Sites are numbered by element in the order of the structure's list, and are given only where an element's atoms differ by 0.05 e or more.", "A Bader charge is not an oxidation state: in a salt it's usually smaller, and in an alloy it also counts how the atoms share the space.", "Our own script averages the atoms' charges, and gives any maximum of the density on a bond between two like atoms of a non-metal or metalloid to those atoms.", "Electrons between the atoms, as in an electride, count as an atom's unless the density has a maximum there.", "The remaining notes are on the crystal's structure and ground state.", "r²SCAN puts the magnetic metals Cr, Fe and Co too low in energy beside many of their compounds, so one that has been made can seem unstable, most of all where that element is among its competing phases.", "r²SCAN can give a metal moments that are too large, or that the real one lacks, and can choose the wrong order."], "values": {"mean_charges_e": {"Zr": 1.41, "Co": -1.74, "Al": 1.8}, "charges_of_unlike_sites_e": {"Co1": -1.68, "Co2": -1.77, "Al1": 1.78, "Al2": 1.73, "Al3": 1.89}, "mean_basin_volumes_Å3": {"Zr": 12.0, "Co": 17.5, "Al": 6.1}}, "structure": {"cell": {"a": 4.139, "b": 12.425, "c": 5.738}, "sites": [["Zr", "2a", 0, 0, 0], ["Co", "4l", 0, 0.5, 0.2625], ["Co", "8n", 0, 0.1697, 0.2578], ["Al", "2d", 0, 0, 0.5], ["Al", "4i", 0, 0.3295, 0], ["Al", "4j", 0, 0.3343, 0.5]], "relaxed_in": "r²SCAN", "starting_structure": "a calculated one from the Alexandria database"}, "ground_state": {"method": "r²SCAN", "program": "our DFT code", "energy_above_hull_meV_per_atom": 54, "magnetic_order": "antiferromagnetic"}, "run_times": {"this_property": ["Our DFT code, r²SCAN single point with Bader charges (12 atoms, 576 k-points, spin-polarised): 61 s on 16 vCPUs (AMD EPYC)."]}}